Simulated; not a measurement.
{"formula": "Cs2Na2PuS4", "space_group": "C2/m", "property": "refractive index and optical absorption", "method": {"name": "r²SCAN+rVV10 by independent particles, moved to HSE06's gap, without excitons, local fields, phonons or spin–orbit coupling", "program": "dft", "known_error": "We have no test on magnets, and in our tests on 54 other crystals with direct gaps over 1.2 eV, it missed the refractive index measured below the gap by 3% on average."}, "notes": ["In a magnet one shift for all transitions is crude, and those within an ion's own shell, which colour many such crystals, are missing. With Pu, spin–orbit coupling could lower the edge by anything from almost nothing to about 1.2 eV, and no value from this spectrum is corrected for that. If p, d or f levels of Pu form a band edge, spin–orbit coupling mixes them, which can brighten a weak or forbidden transition, though not one that parity forbids, and can shrink the spread between polarisations. r²SCAN+rVV10 misplaces the f levels of Pu, so the transitions from or to them are unreliable.", "Spin–orbit coupling, which is left out, splits a partly filled f shell, and may change the gap and this spectrum markedly.", "The onsets share the error of HSE06's gap. We have no test on such magnets, and in our tests on four magnetic dioxides of actinides HSE06 missed the measured gap by 0.3 eV on average.", "The remaining notes are on the crystal's structure and ground state.", "A partly filled 5f shell has several states in r²SCAN, and a calculation can end in one that is up to 0.1 eV per atom above the lowest, with another gap and another ranking of the magnetic orders.", "r²SCAN puts the filled 5f levels of plutonium too high and the empty ones too low, so the real gap may be much wider than r²SCAN's.", "With spin–orbit coupling a gap in r²SCAN+rVV10 is usually too narrow, so it needn't be nearer the real one than the gap without.", "r²SCAN+rVV10 can choose the wrong magnetic order, or give one to a crystal that really has none."], "caution": "The crystal's structure or ground state is in some doubt; see the notes after the results.", "structure": {"cell": {"a": 15.885, "b": 4.287, "c": 7.988, "beta": 110.06}, "sites": [["Cs", "4i", 0.1363, 0, 0.5582], ["Na", "4i", 0.321, 0, 0.0289], ["Pu", "2a", 0, 0, 0], ["S", "4i", 0.1809, 0, 0.1632], ["S", "4i", 0.4933, 0, 0.2184]], "relaxed_in": "r²SCAN+rVV10", "starting_structure": "a calculated one from the Alexandria database"}, "values": {"refractive_index_at_long_wavelengths": 2.14, "electronic_permittivity": 4.58, "refractive_index_at_589_nm": 2.39, "refractive_index_at_589_nm_by_polarisation": {"at 8° from c": 2.18, "at 21° from b": 2.46, "at 35° from a": 2.52}, "birefringence_at_long_wavelengths": 0.16, "birefringence_at_589_nm": 0.339, "abbe_number": null, "onset_of_direct_absorption_at_1_per_μm_eV": 1.96, "onset_above_band_gap_eV": 0.07, "onset_of_direct_absorption_at_10_per_μm_eV": 2.38, "direct_absorption_at_589_nm_per_μm": 0.55, "efficiency_of_an_ideal_solar_cell_0.5_μm_thick_by_direct_absorption_percent": 19.5}, "ground_state": {"method": "r²SCAN+rVV10", "program": "dft", "energy_above_hull_meV_per_atom": 35, "magnetic_order": "antiferromagnetic"}, "notes_on_the_results": {"notes": ["Every transition is moved up by 0.92 eV, which makes the least direct gap 1.94 eV, as in HSE06. The band gap in HSE06 is 1.89 eV, and without phonons nothing is absorbed between the two.", "The transition across r²SCAN+rVV10's least direct gap is forbidden or nearly so: its Kane energy 2|p|²/m is under 0.01 eV. The first transition at that point whose mean Kane energy is 1 eV or more lies 2.17 eV higher.", "Some polarisation reaches 1 per μm at 1.94 eV, and at 2.27 eV all of them do, a spread of 0.33 eV. The first polarisation lies nearly perpendicular to the bc plane and the last at 5° from c, 88° apart. In between, the strongest absorption falls back to 0.83 per μm, at 2.14 eV.", "Up to 9 eV, the mean ε₂, smoothed by 0.1 eV, has 6 peaks, of which the lowest in energy and the most prominent are 1.9 at 2.4 eV, 3.8 at 4.4 eV, 3.4 at 5.2 eV and 5.1 at 7.1 eV.", "Light of 589 nm lies above the direct gap, so the index there is the real part of a complex one, which we haven't tested and which can change fast with the wavelength. The mean index doesn't rise from 656 nm to 486, where it is 2.33 and 2.08, so it has no Abbe number.", "Sunlight (AM1.5G) offers 17.3 mA/cm² above the band gap of 1.89 eV, of which a film 500 nm thick on a mirror, with no reflection at its front, absorbs 13.4. With only the radiative loss of a perfect absorber with that gap, a film's efficiency would be 19.5%.", "The remaining notes are on the crystal's structure and ground state.", "The ground state's moments on plutonium are the spins alone, without the orbital moments that spin–orbit coupling brings. The real moments on plutonium, and their order, may be quite different, or they may vanish."]}, "run_times": {"this_property": ["HSE06 single point with band energies, 2 runs (18 atoms, 18 k-points, bands at 6 k-points, spin-polarised): 12 to 15 min each on 32 vCPUs (Intel Xeon).", "PBEsol+U single point, 2 runs (18 atoms, 8 k-points, spin-polarised): 43 to 72 s each on 4 vCPUs (Intel Xeon).", "PBEsol+U single point (18 atoms, 8 k-points, spin-polarised): 42 s on 16 vCPUs (Intel Xeon).", "PBEsol+U search for the lowest filling of the orbitals (18 atoms, 8 k-points, spin-polarised, light settings): 10 min on 4 vCPUs (Intel Xeon).", "r²SCAN+rVV10 single point with independent-particle optics, 2 runs (18 atoms, 80 k-points, spin-polarised): 2.4 min (1 k-point for the optics, 52 empty bands) and 35 min (115 empty bands, k·p interpolation between the k-points) on 16 vCPUs (Intel Xeon).", "Together these used 26 vCPU-hours."]}}